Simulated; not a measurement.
{"subject": "Diffusion of one Co adatom on bare wurtzite ZnO(10-10)", "series": ["Adatoms on bare wurtzite ZnO(10-10), in which the adatom changes", "Co adatoms on bare faces of compounds and semiconductors, in which the substrate changes"], "substrate": "The cell has Zn₆₄O₆₄ and one adatom, in 12.90 × 10.39 Å at 90°, and is 24.8 Å high. The slab was cut from the bulk crystal, with 4 bilayers, of which the lowest 2 are held. Its back is bare. Its lattice constants are r²SCAN+rVV10's. The clean slab was relaxed in each semilocal method, also from one random shake, which found nothing lower by over 0.02 eV.", "method": {"r²SCAN+rVV10": "Plane-wave PAW in the DFT code, with a cutoff of 570 eV (the middle of a smooth one), 2 × 2 k-points shifted off Γ, Gaussian smearing of 0.01 eV extrapolated to zero, and a dipole correction. Spin is collinear, with a free moment. Each site and saddle is converged to 0.03 eV/Å on DFT's own forces, and each saddle's DFT curvature along its path is negative or nearly zero, unless a doubt says otherwise. Forces had an SCF tolerance of 1e-6 eV an atom, which is looser than the default. Each energy had the default, and the program's search for lower electronic states.", "rev-vdW-DF2": "Converged in the same way in the same cell, with a cutoff of 510 eV. r²SCAN+rVV10's points didn't give its barriers, so it had a search of its own, from those paths.", "PBEsol": "Converged in the same way in the same cell, with a cutoff of 510 eV. r²SCAN+rVV10's points didn't give its barriers, so it had a search of its own, from those paths.", "HSE06+D3(BJ)": "Single points on r²SCAN+rVV10's structures, at 510 eV, with the search for lower electronic states. D3 has its published weights, under which its coefficients can jump along a path, so the barriers are HSE06's without it. Only each route's highest saddle was repeated.", "search": "The learned potential PET-OMat-S v1.0.0, corrected to this case's 45 r²SCAN+rVV10 points, proposed the structures. From 18 unlike places it found 4 sites and traced 10 paths between sites. Exchange with the surface's atoms isn't covered. Every energy here is DFT's, but which sites a saddle joins, and the stability of each point in other directions, rest on that corrected potential. Further rounds let routes stop at minima beneath the surface that lie above the lowest site, but DFT converged no lower route, so the sites and routes are the earlier rounds'.", "left_out": "The energies have no zero-point or thermal part, and no spin–orbit coupling. The cell is neutral, and the surface has no defects but those named."}, "known_errors": ["Against 87 measured barriers on flat faces, mostly of metals, r²SCAN+rVV10's median error is 26% (0.08 eV), more often too high than too low, which misses our mark of 20%. Between cases that share an adatom or a substrate and differ by over 0.1 eV, it has the right order in 169 of 186 pairs, with a mean error of 47% of the mean difference. The measurements have errors too, and those of different laboratories sometimes differ severalfold. Only 9 of them aren't on metals (Ge(001), Si(001), TiO2(110), graphene), and there the median error is 31% (0.09 eV), or 26% in PBEsol.", "Against 26 measured adsorption energies of metal atoms, nearly all on metals, r²SCAN+rVV10's median error is 26% (0.53 eV; always guessing the measured median gives 15%), and it binds too strongly in 21. That misses our mark of 10%.", "A harder search from other starts, begun on another potential, was made for 19 random cases of this sort (4 slower ones, on the less symmetric faces above all, had not ended, and may do worse). It changed 1 of 18 barriers by over 0.03 eV (+0.12 eV), and 3 more had a value in only one of the searches. Rearranged structures are only met by chance, and it met one over 0.1 eV below the usual search's lowest in 4 of those cases. In one its lowest site was 0.1 eV (3%) lower.", "Thicker or wider slabs of this sort weren't tried with an adatom."], "meanings": "An adsorption energy is from the clean slab and the free atom, and is negative where the atom binds. A barrier for hopping is the highest saddle on the lowest route that was found from the adatom's lowest site to a copy of it, less that site's energy. A structure counts as rearranged, and not as a site, if an atom of the slab has left its place, or if the adatom lies over 2 Å below where it would touch the slab from above (by covalent radii).", "doubts": ["Some of these results are doubtful; see the notes after them."], "energies_eV": {"barrier for hopping, in the easiest direction": {"r²SCAN+rVV10": 0.31, "rev-vdW-DF2": 0.475, "PBEsol": 0.767, "HSE06": 0.496}, "barrier for hopping, in any other direction": {"r²SCAN+rVV10": 1.216, "rev-vdW-DF2": 1.656, "PBEsol": 1.77, "HSE06": 1.335}, "adsorption energy": {"r²SCAN+rVV10": -2.478, "rev-vdW-DF2": -2.584, "PBEsol": -3.033, "HSE06+D3(BJ)": -2.024}}, "agreement_between_methods": ["The barrier for hopping spans 0.457 eV among these 4 methods, or 89% of their mean size.", "The adsorption energy spans 1.009 eV among these 4 methods, or 40% of their mean size.", "They agree on the sign of each energy that more than one of them gives."], "rates_per_second": {"about": "At 25, 100, 250 and 400 °C, for crossing one copy of that saddle from the site that its barrier counts from, by transition-state theory with no tunnelling or recrossing. Every method takes r²SCAN+rVV10's prefactors, which treat the adatom alone, on a held slab, as a quantum harmonic oscillator. The prefactors haven't been checked against measurements, and an error of 0.1 eV in a barrier changes a rate 49-fold at 25 °C and 5.6-fold at 400 °C.", "hopping, in the easiest direction": {"prefactor": "3.6e12, 3.5e12, 3.5e12, 3.4e12 (from vibrations of 1.8, 4.5 and 7.1 THz at the site, and 3.3 and 5.1 THz across the saddle)", "r²SCAN+rVV10": "2.0e7, 2.3e8, 3.6e9, 1.6e10", "rev-vdW-DF2": "3.3e4, 1.3e6, 9.2e7, 9.6e8", "PBEsol": "3.9e-1, 1.5e2, 1.4e5, 6.2e6", "HSE06": "1.5e4, 7.0e5, 5.8e7, 6.7e8", "fastest_over_slowest": "5.3e7, 1.5e6, 2.5e4, 2.6e3"}, "hopping, in any other direction": {"prefactor": "4.9e12, 4.8e12, 4.7e12, 4.7e12 (from vibrations of 1.8, 4.5 and 7.1 THz at the site, and 3.2 and 3.8 THz across the saddle)", "r²SCAN+rVV10": "1.4e-8, 1.8e-4, 9.1e0, 3.7e3", "rev-vdW-DF2": "5.0e-16, 2.1e-10, 5.3e-4, 1.9e0", "PBEsol": "5.9e-18, 6.0e-12, 4.2e-5, 2.6e-1", "HSE06": "1.3e-10, 4.5e-6, 6.5e-1, 4.8e2", "fastest_over_slowest": "2.3e9, 3.0e7, 2.2e5, 1.4e4"}}, "routes_in_r²SCAN+rVV10": {"barrier for hopping, in the easiest direction": "The route runs along [1-210]. On the corrected potential the route has 2 moves, of 1.8 and 1.6 Å, and advances by (3.2, 0.0) Å.", "barrier for hopping, in any other direction": "The route runs across [1-210]. On the corrected potential the route has 2 moves, of 3.6 and 1.7 Å, and advances by (0.0, 5.2) Å."}, "sites_and_saddles_in_r²SCAN+rVV10": {"lowest site": {"nearest_neighbours_A": "1 O at 1.88, 1 Zn at 2.46", "height_over_the_clean_slab's_outermost_atom_A": 1.47, "most_displaced_atom_of_the_slab": "Zn, by 0.50 Å", "adatom's_Bader_charge_e": 0.37, "adatom's_Hirshfeld_moment_muB": 2.73, "cell's_moment_muB": 3.0, "highest_filled_and_lowest_empty_level_at_the_sampled_k_points_from_the_vacuum_eV": {"r²SCAN+rVV10": [-5.14, -4.02], "HSE06+D3(BJ)": [-5.23, -3.5]}, "atoms_around_the_adatom_A": "Co 0.00 0.00 0.00; O 0.00 -1.22 -1.43; Zn 0.00 2.07 -1.34; Zn 1.66 -0.52 -2.36; Zn -1.67 -0.52 -2.36; O 1.59 1.41 -2.45; O -1.60 1.41 -2.45; Zn 0.00 -3.07 -1.81; O 3.20 -1.20 -1.46; O -3.20 -1.20 -1.46"}, "saddle of the hop in the easiest direction": {"energy_over_the_lowest_site_eV": 0.31, "nearest_neighbours_A": "1 O at 2.05, 1 O at 2.23, 1 Zn at 2.44, 1 O at 2.46, 1 Zn at 2.56, 1 Zn at 2.84", "height_over_the_clean_slab's_outermost_atom_A": 1.05, "most_displaced_atom_of_the_slab": "Zn, by 0.48 Å", "adatom's_Bader_charge_e": 0.51, "adatom's_Hirshfeld_moment_muB": 2.57, "cell's_moment_muB": 3.0, "highest_filled_and_lowest_empty_level_at_the_sampled_k_points_from_the_vacuum_eV": {"r²SCAN+rVV10": [-4.79, -4.14], "HSE06+D3(BJ)": [-4.89, -3.6]}, "adatom's_rough_share_of_the_motion_along_the_path": 0.65, "atoms_around_the_adatom_A": "Co 0.00 0.00 0.00; O -1.29 -1.20 -1.04; O 1.63 -1.15 -1.00; Zn 0.21 -0.72 -2.33; O 0.17 1.22 -2.14; Zn -1.30 1.99 -0.94; Zn 1.66 2.01 -1.14; Zn -3.02 -0.60 -1.82; Zn -1.42 -3.05 -1.38; Zn 1.77 -3.00 -1.35; O -2.98 1.34 -1.91; Zn 3.36 -0.61 -1.81; O 3.35 1.33 -1.93"}, "saddle of the hop in another direction": {"energy_over_the_lowest_site_eV": 1.216, "nearest_neighbours_A": "2 Zn at 2.48", "height_over_the_clean_slab's_outermost_atom_A": 1.58, "most_displaced_atom_of_the_slab": "Zn, by 0.14 Å", "adatom's_Bader_charge_e": 0.26, "adatom's_Hirshfeld_moment_muB": 2.71, "cell's_moment_muB": 3.0, "highest_filled_and_lowest_empty_level_at_the_sampled_k_points_from_the_vacuum_eV": {"r²SCAN+rVV10": [-5.31, -4.25], "HSE06+D3(BJ)": [-5.32, -3.76]}, "adatom's_rough_share_of_the_motion_along_the_path": 0.94, "atoms_around_the_adatom_A": "Co 0.00 0.00 0.00; Zn -1.65 0.37 -1.81; Zn 1.66 0.37 -1.81; O 0.00 -0.38 -2.58; O 1.61 2.22 -1.58; O -1.61 2.22 -1.58; Zn 0.00 -2.35 -2.42; Zn 0.00 2.81 -2.42; O -1.60 -2.95 -1.57; O 1.61 -2.95 -1.57; O -3.24 -0.40 -2.56; O 3.24 -0.40 -2.56"}, "other site 1": {"energy_over_the_lowest_site_eV": 0.3, "nearest_neighbours_A": "2 O at 2.14, 1 O at 2.43, 1 Zn at 2.45, 2 Zn at 2.65", "height_over_the_clean_slab's_outermost_atom_A": 1.04, "most_displaced_atom_of_the_slab": "Zn, by 0.47 Å", "adatom's_Bader_charge_e": 0.5, "adatom's_Hirshfeld_moment_muB": 2.54, "cell's_moment_muB": 3.0, "highest_filled_and_lowest_empty_level_at_the_sampled_k_points_from_the_vacuum_eV": {"r²SCAN+rVV10": [-4.81, -4.12]}, "atoms_around_the_adatom_A": "Co 0.00 0.00 0.00; O 1.45 -1.21 -1.01; O -1.45 -1.21 -1.01; O 0.00 1.16 -2.13; Zn 0.00 -0.77 -2.32; Zn -1.47 1.94 -1.02; Zn 1.47 1.95 -1.02; Zn -1.59 -3.06 -1.36; Zn 1.59 -3.06 -1.36; Zn 3.19 -0.65 -1.80; Zn -3.19 -0.65 -1.80; O 3.16 1.30 -1.90; O -3.16 1.30 -1.90"}}, "in_the_other_searches": {"rev-vdW-DF2": {"lowest site": {"nearest_neighbours_A": "1 O at 1.77, 1 O at 1.78, 1 Zn at 2.28, 1 Zn at 2.61, 1 Zn at 2.62", "size_of_the_adatom's_moment_muB": 1.78}, "saddle of the easiest hop": {"nearest_neighbours_A": "1 O at 1.89, 2 Zn at 2.57", "size_of_the_adatom's_moment_muB": 2.53}}, "PBEsol": {"lowest site": {"nearest_neighbours_A": "2 O at 1.76, 1 Zn at 2.25, 1 Zn at 2.56, 1 Zn at 2.57", "size_of_the_adatom's_moment_muB": 1.75}, "saddle of the easiest hop": {"nearest_neighbours_A": "1 O at 1.89, 1 O at 2.27, 1 Zn at 2.41, 1 Zn at 2.43", "size_of_the_adatom's_moment_muB": 2.37}}}, "clean_surface": {"band_edges_on_a_Γ_centred_2x2_mesh_from_the_vacuum_eV": {"r²SCAN+rVV10": [-5.91, -4.65], "HSE06+D3(BJ)": [-6.7, -4.17]}, "the_same_at_the_k_points_of_the_adatom's_runs,_which_can_miss_the_edges": {"r²SCAN+rVV10": [-6.07, -4.2], "HSE06+D3(BJ)": [-6.86, -3.74]}}, "free_atom": {"moment_muB": {"r²SCAN+rVV10": 3.0, "rev-vdW-DF2": 3.0, "PBEsol": 3.0, "HSE06+D3(BJ)": 3.0}}, "notes_on_the_results": {"doubts": ["The search in rev-vdW-DF2 ended with a site or path that DFT hadn't converged and that might change a barrier.", "The methods give the adatom unlike spins at its lowest site, with 2.7 μB in r²SCAN+rVV10, 1.8 μB in rev-vdW-DF2, 1.7 μB in PBEsol and 2.8 μB in HSE06+D3(BJ)."]}, "run_times": ["r²SCAN+rVV10 relaxation of a clean slab (128 atoms): 177 s on 16 vCPUs (AMD EPYC).", "search for sites and paths on the learned potential PET-OMat-S v1.0.0 (129 atoms): 280 s on 16 vCPUs (AMD EPYC).", "r²SCAN+rVV10 single points that steer the search in the DFT code, 10 runs (129 atoms): 577 to 2,984 s each on 16 vCPUs (AMD EPYC 9755, Intel Xeon).", "search for sites and paths on the learned potential PET-OMat-S v1.0.0, corrected to the DFT points so far, 19 runs (129 atoms): 134 to 598 s each on 16 vCPUs (AMD EPYC, Intel Xeon).", "r²SCAN+rVV10 points that settle a minimum, and its search for lower states, in the DFT code, 3 runs (129 atoms): 541 to 2,113 s each on 16 vCPUs (AMD EPYC).", "r²SCAN+rVV10 points that settle a saddle, and its search for lower states, in the DFT code, 3 runs (129 atoms): 1,855 to 4,539 s each on 16 vCPUs (AMD EPYC, Intel Xeon).", "r²SCAN+rVV10 single point of a clean slab, with the search for lower states, in the DFT code (128 atoms): 124 s on 16 vCPUs (AMD EPYC).", "r²SCAN+rVV10 states of a free atom in the DFT code (1 atoms): 275 s on 8 vCPUs (AMD EPYC).", "r²SCAN+rVV10 single point of a clean slab, for its band edges, in the DFT code (128 atoms): 7 s on one H200.", "r²SCAN+rVV10 single points for the adatom's vibrations in the DFT code, 3 runs (129 atoms): 834 to 2,764 s each on 16 vCPUs (AMD EPYC, Intel Xeon).", "rev-vdW-DF2 relaxation of a clean slab, 2 runs (128 atoms): 33 to 136 s each on 16 vCPUs (AMD EPYC).", "rev-vdW-DF2 single point of a clean slab, with the search for lower states, in the DFT code (128 atoms): 88 s on 16 vCPUs (AMD EPYC).", "rev-vdW-DF2 states of a free atom in the DFT code (1 atoms): 67 s on 8 vCPUs (AMD EPYC).", "rev-vdW-DF2 points that settle a minimum, and its search for lower states, in the DFT code, 3 runs (129 atoms): 493 to 1,263 s each on 16 vCPUs (AMD EPYC, Intel Xeon).", "rev-vdW-DF2 points that settle a saddle, and its search for lower states, in the DFT code, 5 runs (129 atoms): 550 to 4,585 s each on 16 vCPUs (AMD EPYC, Intel Xeon, Intel Xeon 6975P-C).", "rev-vdW-DF2 single points that steer the search in the DFT code, 6 runs (129 atoms): 318 to 1,496 s each on 16 vCPUs (AMD EPYC, Intel Xeon).", "PBEsol relaxation of a clean slab, 2 runs (128 atoms): 18 to 107 s each on 16 vCPUs (AMD EPYC).", "PBEsol single point of a clean slab, with the search for lower states, in the DFT code (128 atoms): 101 s on 16 vCPUs (AMD EPYC).", "PBEsol states of a free atom in the DFT code (1 atoms): 52 s on 8 vCPUs (AMD EPYC).", "PBEsol points that settle a minimum, and its search for lower states, in the DFT code, 4 runs (129 atoms): 715 to 1,891 s each on 16 vCPUs (Intel Xeon, Intel Xeon 6975P-C).", "PBEsol points that settle a saddle, and its search for lower states, in the DFT code, 8 runs (129 atoms): 496 to 1,716 s each on 16 vCPUs (AMD EPYC 9755, Intel Xeon, Intel Xeon 6975P-C).", "PBEsol single points that steer the search in the DFT code, 7 runs (129 atoms): 285 to 928 s each on 16 vCPUs (AMD EPYC, AMD EPYC 9755, Intel Xeon).", "HSE06+D3(BJ) single point of a clean slab, with the search for lower states, in the DFT code (128 atoms): 51 s on one H200.", "HSE06+D3(BJ) states of a free atom in the DFT code (1 atoms): 136 s on 8 vCPUs (AMD EPYC).", "HSE06+D3(BJ) single point of a clean slab, for its band edges, in the DFT code (128 atoms): 11 s on one H200.", "HSE06+D3(BJ) single points, with the search for lower states, in the DFT code (129 atoms): 379 s on one H100."]}